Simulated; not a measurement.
{"formula": "Hf3Zn3N", "space_group": "Fd-3m", "property": "Raman spectrum", "method": {"name": "harmonic modes at Γ, from force constants by perturbation theory in r²SCAN", "program": "The DFT code, with our own scripts for the modes and their symmetries", "known_error": "In our tests on 8 metals, half of 23 measured Raman lines were met within 2.1%, but three were 13 to 15% off."}, "notes": ["The lines' areas aren't calculated.", "The k-points can move a metal's low modes far: in our tests a denser mesh raised one by half in one metal, and made a large imaginary one real in another.", "The values leave out spin–orbit coupling."], "caution": "Some of these results are doubtful; see the notes after them.", "structure": {"origin_choice": 2, "cell": {"a": 11.941}, "sites": [["Hf", "48f", 0.4385, 0.125, 0.125], ["Zn", "16c", 0, 0, 0], ["Zn", "32e", 0.2065, 0.2065, 0.2065], ["N", "16d", 0.5, 0.5, 0.5]], "relaxed_in": "r²SCAN", "starting_structure": "a calculated one from the Materials Project"}, "values": {"lines_allowed_by_symmetry": 9, "strongest_line_cm-1": null, "strongest_line_percent_of_area": null, "strongest_line_efficiency_1e-9_per_cm_per_sr": null, "total_efficiency_1e-9_per_cm_per_sr": null, "lines": [{"frequency_cm-1": 82, "symmetry": "Eg", "kinetic_energy_and_motion": "Hf 99%"}, {"frequency_cm-1": 103, "symmetry": "T2g", "kinetic_energy_and_motion": "Hf 95%"}, {"frequency_cm-1": 123, "symmetry": "T2g", "kinetic_energy_and_motion": "Hf 69%, Zn 31%"}, {"frequency_cm-1": 149, "symmetry": "A1g", "kinetic_energy_and_motion": "Hf 100%"}, {"frequency_cm-1": 165, "symmetry": "Eg", "kinetic_energy_and_motion": "Zn 99%"}, {"frequency_cm-1": 171, "symmetry": "T2g", "kinetic_energy_and_motion": "Hf 56%, Zn 44%"}, {"frequency_cm-1": 178, "symmetry": "T2g", "kinetic_energy_and_motion": "Zn 99%"}, {"frequency_cm-1": 183, "symmetry": "T2g", "kinetic_energy_and_motion": "Hf 79%, Zn 21%"}, {"frequency_cm-1": 194, "symmetry": "A1g", "kinetic_energy_and_motion": "Zn 100%"}], "optical_modes_by_where_symmetry_allows_them": {"Raman": "2A1g + 2Eg + 5T2g", "infrared": "8T1u", "neither Raman nor infrared": "4A2u + 4Eu + 3T1g + 5T2u"}}, "ground_state": {"method": "r²SCAN", "program": "dft", "energy_above_hull_meV_per_atom": 0, "magnetic_order": "none"}, "notes_on_the_results": {"notes": ["In r²SCAN the crystal has no gap, so any laser would be in resonance.", "A separate calculation of its harmonic spectrum, by frozen waves, found no imaginary mode at its own wavevectors."]}, "run_times": {"this_property": ["r²SCAN DFPT Γ-point phonons with their ground state (28 atoms, 6×6×6 k-mesh): 48 min on 32 vCPUs (AMD EPYC)."]}}